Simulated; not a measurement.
{"formula": "Ca2Rh2Zn", "space_group": "C2/c", "property": "optical response and colour of a metal", "method": {"name": "r²SCAN", "program": "dft", "known_error": "In our tests on 21 metals, its reflectance near 633 nm missed the measured one by 4 percentage points in the median, but by 19 to 28 in copper, TiN and AuAl₂, and in an earlier test by 38 in VN."}, "notes": ["The spectrum is that of independent particles, without local fields or spin–orbit coupling. The free electrons' damping isn't calculated, but taken as 0.1 eV. The transitions between bands are smeared by 0.1 eV, and their lifetimes, which would smooth peaks and dips, are left out.", "A reflectance is a flat surface's at normal incidence, and the colour is that of its mirror reflection in daylight. They and ε are means over polarisations. The film is free-standing and has that mean ε, and the sunlight is AM1.5G. The sphere is far smaller than the wavelength, and a value for a range is a mean over photon energy.", "The lowest plasmon is taken as the first energy at which ε₁ rises through zero with an ε₂ under 2, or under 5 if that zero is sharp. The strongest peak of energy loss can lie far higher."], "values": {"unscreened_plasma_energy_of_free_electrons_eV": 2.82, "least_unscreened_plasma_energy_over_polarisations_eV": 2.42, "polarisation_of_plasmon_and_onset": "in the direction in which the crystal conducts best", "lowest_plasmon_eV": 7.92, "interband_onset_eV": null, "reflectance_percent": {"450 nm": 49, "550 nm": 51, "633 nm": 50, "650 nm": 51}, "permittivity_at_633_nm": {"ε1": -0.16, "ε2": 17}, "interband_ε2": {"0.5 eV": 51, "0.75 eV": 32, "1 eV": 27, "1.25 eV": 23, "1.5 eV": 20, "2 eV": 17, "3 eV": 11, "5 eV": 4.0}, "plasmonic_quality_−ε1/ε2_at_633_nm": 0.01, "colour_CIELAB": {"L*": 76, "a*": 0, "b*": 1, "C*": 1}, "sunlight_absorbed_by_an_opaque_piece_percent": 46, "daylight_through_a_10_nm_film_percent": 28, "width_of_hyperbolic_range_eV": 0.0, "absorption_of_a_small_sphere_in_water_um2_per_um3": {"400 to 700 nm": 18, "700 to 1350 nm": 6.6}, "mean_interband_ε2_from_800_to_2500_nm": 28}, "structure": {"cell": {"a": 9.777, "b": 5.556, "c": 7.692, "beta": 103.45}, "sites": [["Ca", "8f", 0.1478, 0.1407, 0.1467], ["Rh", "8f", 0.133, 0.3573, 0.5076], ["Zn", "4e", 0, 0.6131, 0.25]], "relaxed_in": "r²SCAN", "starting_structure": "a calculated one, made by putting other elements into a structure from the Materials Project or the Crystallography Open Database and relaxing it with the learned potential PET-OMat"}, "ground_state": {"method": "r²SCAN", "program": "dft", "energy_above_hull_meV_per_atom": 26, "magnetic_order": "none"}, "notes_on_the_results": {"notes": ["The free electrons' plasma energy is 2.82 eV (3.3 at 7° from a, 2.6 along b and 2.4 nearly perpendicular to the ab plane). The plasmon is given for light polarised in the direction in which the crystal conducts best. With the transitions between bands, the lowest plasmon lies at 7.92 eV, where that polarisation's ε₁ rises through zero and ε₂, with the free electrons' part, is 1.9.", "For light polarised in the direction in which the crystal conducts best, the ε₂ of the transitions between bands is already over 1 at 0.3 eV, the lowest energy that is looked at, so no onset is given. A clear window, in which it stays under 1 just above the plasmon, is looked for only where the plasmon lies under 5 eV.", "At 633 nm, by axis, ε is −5.4 + 21i at 26° from c, 1.8 + 16i at 40° from a and 3.1 + 13i along b. Depending on the polarisation, the reflectance runs from 43 to 60%, a contrast of 16 points by the unrounded values.", "The absorption of a small sphere of it in water has no strong, clear peak between 0.5 and 5 eV, but rises to 116 μm² per μm³ by 5 eV. The sphere's plasmon needs ε₁ near −3.5 and a small ε₂.", "From 0.58 eV to 3.31 eV, ε₁ is negative for one polarisation and positive for another, and that is the widest of several such stretches. But to count as hyperbolic it has to be larger in size than ε₂ in both, and no such range is 0.05 eV wide. Within that stretch it comes nearest at 2.60 eV, where ε is −7.9 + 14i at 10° from c and 3.6 + 11i along b.", "The remaining notes are on the crystal's structure and ground state.", "The crystal lies 26 meV per atom above another structure of this formula, one from OQMD in space group Immm."]}, "run_times": {"this_property": ["r²SCAN single point with independent-particle optics (10 atoms, 300 k-points, 150-point k-mesh for the optics, 167 bands, k·p interpolation between the k-points): 51 s on 16 vCPUs (AMD EPYC)."]}}